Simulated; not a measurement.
{"formula": "CrRhIr2", "space_group": "Amm2", "property": "Bader charges", "method": {"name": "r²SCAN, with Bader's analysis of the density", "program": "our DFT code", "known_error": "In our tests on over 100 crystals, our DFT code's and VASP's mean charges of an element differed by 0.01 e in the median, and by about 0.3 e at most, in perchlorates, where our DFT code's match a calculation with all the electrons."}, "notes": ["A Bader charge is not an oxidation state: in a salt it's usually smaller, and in an alloy it also counts how the atoms share the space.", "Our own script averages the atoms' charges, and gives any maximum of the density on a bond between two like atoms of a non-metal or metalloid to those atoms.", "Electrons between the atoms, as in an electride, count as an atom's unless the density has a maximum there.", "The values leave out spin–orbit coupling.", "The remaining notes are on the crystal's structure and ground state.", "r²SCAN puts the magnetic metals Cr, Fe and Co too low in energy beside many of their compounds, so one that has been made can seem unstable, most of all where that element is among its competing phases.", "r²SCAN can give a metal moments that are too large, or that the real one lacks, and can choose the wrong order."], "caution": "The crystal's structure or ground state is in some doubt; see the notes after the results.", "structure": {"cell": {"a": 4.312, "b": 5.397, "c": 9.368}, "sites": [["Cr", "2a", 0, 0, 0], ["Cr", "2b", 0.5, 0, 0.3348], ["Rh", "4d", 0, 0.2487, 0.2514], ["Ir", "2a", 0, 0, 0.5001], ["Ir", "2b", 0.5, 0, 0.8354], ["Ir", "4e", 0.5, 0.2471, 0.0837]], "relaxed_in": "r²SCAN", "starting_structure": "a calculated one from the Open Quantum Materials Database"}, "values": {"mean_charges_e": {"Cr": 1.09, "Rh": -0.19, "Ir": -0.45}, "mean_basin_volumes_Å3": {"Cr": 9.0, "Rh": 14.0, "Ir": 15.8}}, "ground_state": {"method": "r²SCAN", "program": "our DFT code", "energy_above_hull_meV_per_atom": 34, "magnetic_order": "ferrimagnetic"}, "notes_on_the_results": {"notes": ["The remaining notes are on the crystal's structure and ground state.", "In its magnetic order, a distortion shifts atoms by up to 0.01 Å, which is averaged out in the structure that is given."]}, "run_times": {"this_property": ["Our DFT code, r²SCAN single point with Bader charges (32 atoms, 240 k-points, spin-polarised): 12 min on 16 vCPUs (AMD EPYC)."]}}